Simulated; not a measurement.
{"step": "Ni(iPr-amd)2* + H* → Ni(iPr-amd)* + HiPr-amd*", "covered_by": "H*, 4 in the cell, or 2.6 a nm²", "abbreviations": {"HiPr-amd": "N,N'-diisopropylacetamidine, C8H18N2", "iPr-amd": "N,N'-diisopropylacetamidinate, C8H17N2"}, "face": "NiSi(111)", "about": "Part of a network of reactions for the thermal atomic layer deposition of NiSi on itself. The slab was cut from the crystal at rev-vdW-DF2's lattice (a = 5.156, b = 3.364, c = 5.600 Å), and is 8.2 Å thick, with its lowest 57% of atoms held and Ni and Si outermost. In rev-vdW-DF2 it had the lowest surface energy, by only 1 to 3%, of 39 endings of 9 low-index faces that aren't polar, each in its smallest cell, at chemical potentials midway between those of the film's equilibria with its two neighbouring solids. In rev-vdW-DF2's tests of this slab with Cl, CO and an adatom, a finer k-mesh than the energies' moved an energy of adsorption by up to 0.01 eV (0.8%), a wider cell (where the site was the same) by 0.009 eV (0.7%), and more held layers by 0.03 eV (2.3%), where the percentages are of those energies' mean size.", "method": "Plane-wave PAW DFT in our DFT code. rev-vdW-DF2 made the structures and vibrations, from starts that learned potentials proposed, and r²SCAN+rVV10, optB88-vdW and RPBE are single points on those structures. optB88-vdW is close kin to rev-vdW-DF2, so their agreement shows little. RPBE has no dispersion, so it binds large fragments too weakly, to the slab and to each other. A star marks what is adsorbed. Energies are electronic, with no zero-point energy unless they say so. PET-MAD ran with D3 dispersion. The slab is Ni56Si64, with its lowest 68 atoms held, in a cell of 1.54 nm² by 27.5 Å, with a dipole correction. Its k-mesh is 2×2 shifted for structures and 3×3 shifted for energies, which are extrapolated from a Gaussian smearing of 0.2 eV. Each energy had a search for lower electronic states. rev-vdW-DF2's also tested for a magnet, and the other methods have spin only where it found one. In a bond or a structure the slab's atoms are marked (s) and the layer's (l), and z is from the slab's highest atom under the layer alone. Atoms count as bonded within 1.22 times the sum of their covalent radii plus 0.1 Å, and hollows of different stacking aren't told apart. Wavenumbers are with the slab held still, so by the reduced mass the stretch of a bond to one of its atoms is too low, by up to about half where that atom is much the lighter. The layer is held still too, so the stretch of a heavy atom's bond to one of its light atoms can be several times too low. The layer's copies are spectators, and whatever the equation names is added to them. Every structure has that same count, which stay whole on the slab but are arranged anew, and its energy is taken against the layer alone, as its own search arranged it, which needn't be the lowest way. What is added can squeeze the spectators into the rest of a small cell, which can cost more than on a wide face at this coverage. Only a metal atom that is added, bare or in a complex, may bond to spectators, and not if one of its ligands is their like. Any other bond to one counts as another species, and so as another step. Whether such a layer would form, or last at a process's temperature, isn't tested here. Each reactant and product is at its lowest found, in a cell of its own with the whole layer. But Ni(iPr-amd)2* was sought by landing the free molecule, so a lower form may lie behind a barrier. A path may pass through such a form, and the values still count from the given one.", "the_layer_alone_in_rev-vdW-DF2": {"copies_by_their_bonds": {"H to 1 Si": 4}}, "search": "The learned potential PET-MAD began 32 scans, tried tops in 80 further arrangements of the spectators, and refined the lowest. A further search put DFT's top on the clean face among the spectators. DFT tried only the lowest few paths, and a lower one may exist. Moves between sites, of the spectators too, are taken to be faster than the step.", "known_errors": ["Against 15 barriers of small molecules on Ru, Rh, Ir and NiAl, derived from measurements (three are those of functionals that match molecular beams, one of them RPBE), the mean absolute error was 0.41 eV (46% of the mean size) in rev-vdW-DF2, 0.50 (55%) in r²SCAN+rVV10, 0.35 (39%) in optB88-vdW and 0.16 (18%) in RPBE. On average rev-vdW-DF2 put the 7 from the gas 0.56 eV (77%) too low, the 5 splittings on the surface 0.29 eV (31%) too low and the 3 recombinations 0.28 eV (22%) too high. In rev-vdW-DF2, 29 differences between them of over 0.2 eV (0.87 on average) were 58% off, and 86% had the right sign. So rev-vdW-DF2 missed our pass mark (0.2 eV and 25%, with differences under 50% off and 85% right in sign). RPBE met it. Trends between faces are barely tested. No measured case had a halogen, a precursor or a large ligand, or was on Mo or a silicide.", "In all 26 whole reactions that were checked against tabulated enthalpies (of metal halides, carbonyls and RuO₄), all four methods put the way from the gaseous precursor to the film too far uphill, by a mean 1.6 to 1.9 eV a molecule (47% to 57% of the mean size). Their spread doesn't show this error, and how it's shared among the steps is unknown.", "That check is of clean faces. Among spectators only two values were checked, water's binding among O on Ru and CO's barrier to burning among O on Rh (with 0.44 of a layer, against the measured 0.5), and the mean absolute error was 0.18 eV (20% of the mean size) in rev-vdW-DF2, 0.33 (37%) in r²SCAN+rVV10, 0.18 (21%) in optB88-vdW and 0.27 (30%) in RPBE. These are too few for a pass.", "A lower arrangement may exist. A fragment that is no step's reactant has seldom had such a start.", "Of 161 random states and tops on covered faces, a search twice as long from another seed found one lower by over 0.1 eV for 29 (18%), by 1.12 eV at most, and only a higher one for 25. It found one for 1 of the 2 that had none.", "In 14 random cases with no spin in the narrower cells, VASP's r²SCAN+rVV10 gave the saddles' heights over their two ends within 0.008 eV of this program's on average (1.0% of their mean size), and 0.04 eV at worst."], "outcome": "The top is a saddle that was converged on DFT's forces, with a negative curvature along its mode. DFT relaxations from its two sides gave the structures before and after it. Those could stop at 0.05 eV/Å, so either may be a shelf and no true minimum.", "top_above_the_reactants_eV": {"covered": {"rev-vdW-DF2": 0.65, "r²SCAN+rVV10": 0.74, "optB88-vdW": 0.73, "RPBE": 0.67, "range": "0.09 eV, 13% of their mean size (0.09 eV without RPBE)"}, "clean": {"rev-vdW-DF2": 1.08, "r²SCAN+rVV10": 1.28, "optB88-vdW": 1.1, "RPBE": 0.8}}, "rates": {"about": "By transition-state theory, at kT/h over the highest in free energy of the top and the two sides, with no tunnelling, diffusion or count of equivalent paths. Where two fragments meet, a constant is per site, and is to be multiplied by both coverages. The adsorbate's atoms vibrate harmonically on a rigid slab, with imaginary modes and those under 50 cm⁻¹ raised to that, which understates the entropy of what is loosely bound. They leave out the layer's own vibrations and the entropy of its arrangements. The products apart have no energy here, so no rise to them is counted.", "°C": [200, 300, 400], "forward": {"rev-vdW-DF2_zero_point_change_to_the_top_eV": -0.07, "rev-vdW-DF2_prefactor_over_the_top_at_300_°C_per_s": "3.9e+12", "log10_rate_constant_per_s": {"rev-vdW-DF2": [6.3, 7.5, 8.3], "r²SCAN+rVV10": [5.3, 6.6, 7.5], "optB88-vdW": [5.4, 6.7, 7.6], "RPBE": [6.1, 7.3, 8.1], "range": [1.0, 0.9, 0.8], "range_without_RPBE": [1.0, 0.9, 0.8]}}}, "in_rev-vdW-DF2": {"apart": {"Ni(iPr-amd)2*": "Ni to 3 Si; N to 1 Si (×2)", "H*": "H to 1 Si"}, "along_the_path": {"before": {"eV_against_the_top_on_the_structures_mesh": -0.43, "parting_Ni1–N45_Å": 2.14, "forming_N45–H56_Å": 2.92, "bonded": "Ni to 3 Si; N to 1 Si (×2); H to 1 Ni and 1 Si"}, "top": {"eV_against_the_top_on_the_structures_mesh": 0.0, "parting_Ni1–N45_Å": 2.29, "forming_N45–H56_Å": 1.79, "bonded": "Ni to 3 Si; N to 1 Si (×2); H to 1 Ni"}, "after": {"eV_against_the_top_on_the_structures_mesh": -1.15, "parting_Ni1–N45_Å": 3.9, "forming_N45–H56_Å": 1.04, "bonded": "Ni to 1 Ni and 3 Si; N to 1 Si (×2)"}}, "at_the_top": {"bonds_to_the_slab_Å": {"Ni1–Si(s)": [2.25, 2.28, 2.39], "N18–Si(s)": [1.85], "N34–Si(s)": [1.84], "H56–Ni(s)": [1.55]}, "own_bonds_Å": {"C2–C6": 1.51, "Ni1–N7": 2.1, "C6–N7": 1.32, "N7–C8": 1.5, "C8–C10": 1.52, "C8–C14": 1.55, "C6–N18": 1.37, "N18–C19": 1.48, "C19–C21": 1.53, "C19–C25": 1.53, "C29–C33": 1.51, "C33–N34": 1.36, "N34–C35": 1.5, "C35–C37": 1.53, "C35–C41": 1.53, "Ni1–N45": 2.29, "C33–N45": 1.34, "N45–C46": 1.49, "C46–C48": 1.53, "C46–C52": 1.54}, "bader_charge_e": -1.42, "bader_charges_e": {"Ni1": 0.02, "C2": 0.01, "C6": 0.99, "N7": -1.07, "C8": 0.32, "C10": 0.01, "C14": 0.02, "N18": -1.37, "C19": 0.33, "C21": 0.02, "C25": 0.01, "C29": 0.01, "C33": 0.99, "N34": -1.38, "C35": 0.3, "C37": 0.01, "C41": 0.01, "N45": -1.06, "C46": 0.33, "C48": 0.02, "C52": 0.01}, "work_function_eV": {"the_layer_alone": 4.91, "with_it": 3.42}, "wavenumbers_cm-1": "77i 57 63 66 70 78 80 100 104 115 120 124 128 133 144 151 161 165 171 172 177 182 196 205 208 212 225 231 236 249 262 264 281 288 302 323 328 347 371 375 388 394 404 419 430 432 434 462 477 500 555 573 576 585 593 687 691 764 790 801 805 860 866 895 900 903 909 911 924 924 932 942 948 977 982 1006 1008 1019 1024 1081 1093 1094 1107 1112 1113 1119 1128 1139 1150 1157 1160 1261 1274 1282 1287 1295 1298 1304 1328 1338 1339 1344 1348 1350 1353 1356 1359 1363 1367 1370 1383 1409 1412 1418 1421 1422 1426 1429 1429 1431 1434 1437 1440 1443 1446 1449 1451 1456 1458 1463 1468 1471 1498 1506 2738 2886 2900 2915 2928 2932 2934 2934 2935 2939 2955 2955 2958 2978 2990 2991 2997 2997 2999 3000 3006 3009 3012 3016 3017 3020 3021 3043 3044 3050 3051 3061 3089 3132", "to_the_nearest_spectators_Å": ["H47–H(l) 2.06", "H38–H(l) 2.20", "H28–H(l) 2.37"], "structure_Å": "Ni1 0.00 0.00 1.12; C2 3.46 0.36 3.72; H3 3.19 0.80 4.69; H4 3.76 -0.68 3.90; H5 4.32 0.89 3.32; C6 2.31 0.44 2.74; N7 1.40 -0.50 2.60; C8 1.68 -1.80 3.29; H9 2.69 -2.11 2.97; C10 0.73 -2.91 2.87; H11 1.01 -3.83 3.41; H12 0.81 -3.13 1.80; H13 -0.31 -2.68 3.11; C14 1.67 -1.71 4.84; H15 1.65 -0.67 5.21; H16 0.79 -2.21 5.26; H17 2.56 -2.20 5.26; N18 2.25 1.53 1.92; C19 2.48 2.88 2.50; H20 2.19 3.56 1.67; C21 1.48 3.16 3.62; H22 1.54 4.21 3.93; H23 0.46 2.95 3.27; H24 1.67 2.53 4.51; C25 3.91 3.27 2.87; H26 4.64 2.87 2.15; H27 4.20 2.94 3.88; H28 4.00 4.37 2.85; C29 -2.31 2.11 4.24; H30 -2.32 3.18 4.43; H31 -1.44 1.68 4.76; H32 -3.22 1.69 4.67; C33 -2.20 1.80 2.76; N34 -2.46 2.78 1.86; C35 -2.87 4.17 2.25; H36 -3.07 4.63 1.27; C37 -4.20 4.25 3.01; H38 -4.93 3.55 2.58; H39 -4.60 5.27 2.88; H40 -4.10 4.05 4.08; C41 -1.76 5.03 2.86; H42 -1.55 4.82 3.92; H43 -0.82 4.92 2.29; H44 -2.07 6.08 2.78; N45 -1.85 0.57 2.35; C46 -2.25 -0.61 3.16; H47 -1.95 -1.46 2.52; C48 -1.56 -0.80 4.52; H49 -0.52 -0.45 4.48; H50 -1.55 -1.87 4.77; H51 -2.08 -0.28 5.33; C52 -3.77 -0.73 3.32; H53 -4.29 -0.60 2.37; H54 -4.02 -1.73 3.71; H55 -4.17 0.01 4.04; H56 -2.89 0.33 0.91; Si(s) -1.42 0.34 -0.63; Si(s) 1.69 1.39 0.16; Si(s) 1.22 -1.27 -0.28; Si(s) -2.50 2.49 0.04; Ni(s) -3.76 0.48 -0.36; H(l) -1.69 -3.16 1.40; H(l) -5.99 2.14 1.27; H(l) 2.94 5.93 1.40"}}, "notes": ["Ni(iPr-amd)2* is bound differently on the clean face (Ni to 2 Ni and 3 Si; N to 1 Si (×2)), so the two faces' values are of unlike states.", "Some of the clean face's values are from a cell of another width."], "notes_on_the_results": {"doubts": ["The clean face's top moves an atom of the slab by 0.97 Å, so it doesn't simply lie on the face as that was cut."]}, "run_times": ["a search for a fragment's layers with the learned potential PET-MAD (157 atoms): 5,716 s on 16 vCPUs (Intel Xeon).", "anneals by molecular dynamics, and relaxations with a learned potential, and not DFT (124 atoms): 100 s on one shared H100.", "relaxations with a learned potential, and not DFT (124 atoms): 1 s on one shared H100.", "rev-vdW-DF2 relaxation of a slab in our DFT code, 4 runs (124 atoms): 77 to 171 s each on 16 vCPUs (AMD EPYC, Intel Xeon).", "rev-vdW-DF2 single point on a slab in our DFT code, with a search for lower electronic states, 4 runs (124 to 180 atoms): 57 to 2,085 s each on 16 vCPUs (AMD EPYC, Intel Xeon).", "a search for a fragment's poses with the learned potential PET-MAD (175 atoms): 8,866 s on 16 vCPUs (Intel Xeon).", "a search for a step's saddles with the learned potential PET-MAD, 3 runs (176 to 180 atoms): 1,076 to 5,508 s each on 16 vCPUs (AMD EPYC, Intel Xeon).", "a search for a fragment's poses among spectators with the learned potential PET-MAD (179 atoms): 3,444 s on 16 vCPUs (AMD EPYC).", "rev-vdW-DF2 search for a saddle and its ends in our DFT code, with the learned potential PET-MAD choosing the steps (180 atoms): 1,715 s on 16 vCPUs (AMD EPYC).", "r²SCAN+rVV10 single point on a slab in our DFT code, with a search for lower electronic states, 2 runs (124 to 180 atoms): 301 to 355 s each on 16 vCPUs (AMD EPYC, Intel Xeon).", "optB88-vdW single point on a slab in our DFT code, with a search for lower electronic states, 2 runs (124 to 180 atoms): 85 to 100 s each on 16 vCPUs (AMD EPYC).", "RPBE single point on a slab in our DFT code, with a search for lower electronic states, 2 runs (124 to 180 atoms): 105 to 178 s each on 16 vCPUs (Intel Xeon).", "rev-vdW-DF2 force constants of an adsorbate by finite differences in our DFT code, 10 runs (180 atoms): 1,280 to 4,586 s each on 16 vCPUs (AMD EPYC, Intel Xeon)."]}